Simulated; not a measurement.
{"fragment": "CO", "formula": "CO", "face": "NiSi(010)", "about": "Part of a network of reactions for the thermal atomic layer deposition of NiSi on itself. The slab was cut from the crystal at rev-vdW-DF2's lattice (a = 5.156, b = 3.364, c = 5.600 Å), and is 6.7 Å thick, with its lowest 40% of atoms held and Ni and Si outermost. In rev-vdW-DF2 its surface energy is 16% above that of the lowest face that was tried, (111), at chemical potentials midway between those of the film's equilibria with its two neighbouring solids. In rev-vdW-DF2's tests of this slab with Cl, CO and an adatom, a finer k-mesh than the energies' moved an energy of adsorption by up to 0.01 eV (0.9%), a wider cell (where the site was the same) by 0.05 eV (3.9%), and more held layers by 0.03 eV (2.3%), where the percentages are of those energies' mean size. Large adsorbates in the wide cell also shift the top atoms sideways, by up to 0.5 Å, which those tests don't cover. ", "method": "Plane-wave PAW DFT. rev-vdW-DF2 made the structures and vibrations, from starts that learned potentials proposed, and r²SCAN+rVV10, optB88-vdW and RPBE are single points on those structures. optB88-vdW is close kin to rev-vdW-DF2, so their agreement shows little, and RPBE has no dispersion, so it binds large fragments too weakly. A star marks what is adsorbed. Each fragment is alone in its cell on a clean face, where a film that grows is crowded and rough. Energies are electronic, with no zero-point energy unless they say so. The slab is Ni40Si40, with its lowest 32 atoms held, in a cell of 1.16 nm² by 22.5 Å, with a dipole correction. Its k-mesh is 2×2 shifted for structures and 3×3 shifted for energies, which are extrapolated from a Gaussian smearing of 0.2 eV. Each energy had a search for lower electronic states. rev-vdW-DF2's also tested for a magnet, and the other methods have spin only where it found one. Free molecules and solids were relaxed in rev-vdW-DF2 too, in cells and meshes of their own, and each method has one cutoff for them and the slab. Atoms count as bonded within 1.22 times the sum of their covalent radii plus 0.1 Å, and hollows of different stacking aren't told apart. Wavenumbers are with the slab held still, so by the reduced mass the stretch of a bond to one of its atoms is too low, by up to about half where that atom is much the lighter.", "search": "The learned potential PET-MAD relaxed 40 starts, which were made by docking it at random sites. It then tried 16 changes to the lowest. Another learned potential relaxed 48 more starts. DFT relaxed 5 of the proposed structures.", "known_errors": ["Against 9 binding energies of H, O and small molecules on Ru, Rh and Ir, derived from measurements, the mean absolute error was 0.33 eV (29% of the mean size) in rev-vdW-DF2, 0.49 (43%) in r²SCAN+rVV10, 0.33 (29%) in optB88-vdW and 0.29 (25%) in RPBE. In rev-vdW-DF2, all of them were too strong. RPBE's error is mostly that of NH₃ and two alkanes, which it binds too weakly or not at all. In rev-vdW-DF2, 7 differences between them of over 0.2 eV (0.61 on average) were 25% off, and 100% had the right sign. So rev-vdW-DF2 missed our pass mark (0.2 eV and 25%, with differences under 50% off and 85% right in sign). Trends between faces are barely tested. No measured case had a halogen, a precursor or a large ligand, or was on Mo or a compound.", "A random 75 early fragments were searched again, about three times as hard and from another seed. In rev-vdW-DF2 that found a state over 0.1 eV lower (3% of a mean formation energy) in 6 of them, by at most 0.8 eV. The larger ones among them had had about 50 to 65 starts on PET-MAD, where later ones have 112."], "adsorption_energy_eV": {"reaction": "CO(g) → CO*", "rev-vdW-DF2": -1.24, "r²SCAN+rVV10": -1.35, "optB88-vdW": -1.2, "RPBE": -0.86, "range": "0.49 eV, 42% of their mean size (0.15 eV without RPBE)", "signs": "agree"}, "formation_energy_eV": {"reaction": "CH4(g) + H2O(g) → CO* + 3 H2(g)", "rev-vdW-DF2": 1.52, "r²SCAN+rVV10": 1.72, "optB88-vdW": 1.43, "RPBE": 1.85, "range": "0.42 eV, 26% of their mean size (0.29 eV without RPBE)", "signs": "agree"}, "desorption": {"about": "Whole, by detailed balance with an ideal gas, assuming that every collision sticks with no barrier, on 15 sites a nm². It may react sooner. The adsorbate's atoms vibrate harmonically on a rigid slab, with imaginary modes and those under 50 cm⁻¹ raised to that, which understates the entropy of what is loosely bound.", "°C": [200, 300, 400], "rev-vdW-DF2_zero_point_change_on_adsorbing_eV": 0.07, "free_energy_of_adsorption_at_10_Pa_eV": {"rev-vdW-DF2": [-0.1, 0.13, 0.35], "r²SCAN+rVV10": [-0.21, 0.01, 0.24], "optB88-vdW": [-0.07, 0.16, 0.38], "RPBE": [0.27, 0.5, 0.72]}, "log10_rate_constant_per_s": {"rev-vdW-DF2": [3.1, 5.3, 6.7], "r²SCAN+rVV10": [1.9, 4.3, 5.9], "optB88-vdW": [3.5, 5.5, 7.0], "RPBE": [7.1, 8.5, 9.5], "range": [5.2, 4.2, 3.6], "range_without_RPBE": [1.6, 1.2, 1.1]}}, "in_rev-vdW-DF2": {"bonded": "C to 1 Ni", "bonds_to_the_slab_Å": {"C1–Ni(s)": [1.8]}, "own_bonds_Å": {"C1–O2": 1.15}, "bader_charge_e": -0.19, "bader_charges_e": {"C1": 0.91, "O2": -1.11}, "work_function_eV": {"clean": 5.01, "with_it": 5.08}, "d_band_centre_of_the_bonded_atoms_when_clean_eV": -1.77, "largest_move_of_a_slab_atom_Å": 0.27, "wavenumbers_cm-1": "47 60 352 377 391 2010", "poses_and_their_eV_above_it_on_the_structures_mesh": [["C to 1 Ni", 0.0], ["C to 1 Ni and 2 Si; O to 1 Ni", 0.26], ["C to 2 Ni and 2 Si; O to 1 Si", 0.28], ["C to 2 Si", 0.3]], "structure_Å": "C1 0.00 0.00 1.88; O2 -0.21 0.24 2.99; Ni(s) 0.43 -0.38 0.18"}, "run_times": ["a search for a fragment's poses with the learned potential PET-MAD (82 atoms): 178 s on 16 vCPUs (AMD EPYC).", "relaxations with a learned potential, and not DFT (82 atoms): 9 s on one shared H100.", "rev-vdW-DF2 relaxation of a slab, 6 runs (80 to 82 atoms): 40 to 100 s each on 16 vCPUs (AMD EPYC, Intel Xeon).", "rev-vdW-DF2 single point on a slab, with a search for lower electronic states, 3 runs (80 to 82 atoms): 25 to 288 s each on 16 vCPUs (AMD EPYC, Intel Xeon).", "r²SCAN+rVV10 single point on a slab, with a search for lower electronic states, 2 runs (80 to 82 atoms): 129 to 243 s each on 16 vCPUs (AMD EPYC, Intel Xeon).", "optB88-vdW single point on a slab, with a search for lower electronic states, 2 runs (80 to 82 atoms): 44 to 48 s each on 16 vCPUs (AMD EPYC, Intel Xeon).", "RPBE single point on a slab, with a search for lower electronic states, 2 runs (80 to 82 atoms): 28 to 115 s each on 16 vCPUs (AMD EPYC, Intel Xeon).", "rev-vdW-DF2 force constants of an adsorbate by finite differences in the DFT code (82 atoms): 409 s on 16 vCPUs (Intel Xeon)."]}